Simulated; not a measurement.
{"formula": "YRh3SiB", "space_group": "P-6m2", "property": "plasma frequency and Fermi velocity", "method": {"name": "r²SCAN", "program": "The DFT code and BoltzTraP2 26.3.1", "known_error": "In our tests on 28 metals, its plasma frequencies missed the measured ones by 13% in the median and were mostly too high, most of all in the magnets Fe and FeSn, at 1.7 and 2.6 times the measured."}, "notes": ["BoltzTraP2 interpolated the bands from 190 irreducible k-points. The sums over the Fermi surface are at 300 K, without spin–orbit coupling. The plasma frequency is Drude's, unscreened. All electrons are taken to have one mean free path λ, which isn't calculated. Correlations that make electrons heavier are left out."], "structure": {"cell": {"a": 5.465, "c": 3.383}, "sites": [["Y", "1a", 0, 0, 0], ["Rh", "3k", 0.5065, 0.4935, 0.5], ["Si", "1c", "1/3", "2/3", 0], ["B", "1e", "2/3", "1/3", 0]], "relaxed_in": "r²SCAN", "starting_structure": "a calculated one from the Materials Project"}, "values": {"plasma_frequency_eV": 4.69, "rms_fermi_velocity_1e5_m_per_s": 6.38, "resistivity_times_mean_free_path_1e-16_ohm_m2": 15.8, "lowest_plasma_frequency_eV": 2.79, "highest_plasma_frequency_eV": 7.11, "resistivity_times_mean_free_path_along_best_axis_1e-16_ohm_m2": 7.74, "resistivity_times_mean_free_path_along_worst_axis_1e-16_ohm_m2": 32.7}, "ground_state": {"method": "r²SCAN", "program": "dft", "energy_above_hull_meV_per_atom": 81, "magnetic_order": "none"}, "notes_on_the_results": {"notes": ["The plasma frequency is 2.79 eV in the ab plane and 7.11 along c, with a root mean square of 4.69. On their own k-mesh, these sums have 0.30 states per eV and atom at the Fermi level.", "The resistivity times λ is 32.7 × 10⁻¹⁶ Ω m² in the ab plane and 7.74 along c, with a harmonic mean of 15.8."]}, "run_times": {"this_property": ["r²SCAN single point with band energies, 3 runs (6 atoms, 588 k-points): from 26 s (bands at 96 k-points) to 62 s (bands at 320 k-points) on 4 vCPUs (Intel Xeon), summing to 1.9 min.", "BoltzTraP2, band interpolation and Boltzmann transport, 2 runs (6 atoms): 6 s (4 bands, 96 irreducible k-points) and 7 s (5 bands, 190 irreducible k-points) on 4 vCPUs (AMD EPYC).", "Together these used 8.6 vCPU-minutes."]}}